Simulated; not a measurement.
{"formula": "Ti4Rh3Zn", "space_group": "P4/mmm", "property": "plasma frequency and Fermi velocity", "method": {"name": "r²SCAN", "program": "The DFT code and BoltzTraP2 26.3.1", "known_error": "In our tests on 28 metals, its plasma frequencies missed the measured ones by 13% in the median and were mostly too high, most of all in the magnets Fe and FeSn, at 1.7 and 2.6 times the measured."}, "notes": ["BoltzTraP2 interpolated the bands from 2760 irreducible k-points. The sums over the Fermi surface are at 300 K, without spin–orbit coupling. The plasma frequency is Drude's, unscreened. All electrons are taken to have one mean free path λ, which isn't calculated. Correlations that make electrons heavier are left out.", "These are the figures of the magnetic order that is given, and can change much with that order.", "The remaining notes are on the crystal's structure and ground state.", "r²SCAN can give a metal moments that are too large, or that the real one lacks, and can choose the wrong order."], "values": {"plasma_frequency_eV": 3.77, "rms_fermi_velocity_1e5_m_per_s": 3.2, "resistivity_times_mean_free_path_1e-16_ohm_m2": 12.2, "lowest_plasma_frequency_eV": 3.38, "highest_plasma_frequency_eV": 3.95, "resistivity_times_mean_free_path_along_best_axis_1e-16_ohm_m2": 10.8, "resistivity_times_mean_free_path_along_worst_axis_1e-16_ohm_m2": 16.5}, "structure": {"cell": {"a": 2.938, "c": 13.875}, "sites": [["Ti", "2g", 0, 0, 0.1227], ["Ti", "2g", 0, 0, 0.3673], ["Rh", "1c", 0.5, 0.5, 0], ["Rh", "2h", 0.5, 0.5, 0.2415], ["Zn", "1d", 0.5, 0.5, 0.5]], "relaxed_in": "r²SCAN", "starting_structure": "a calculated one from the Alexandria database"}, "ground_state": {"method": "r²SCAN", "program": "dft", "energy_above_hull_meV_per_atom": 73, "magnetic_order": "antiferromagnetic"}, "notes_on_the_results": {"notes": ["The plasma frequency is 3.95 eV in the ab plane and 3.38 along c, with a root mean square of 3.77. On their own k-mesh, these sums have 0.80 states per eV and atom at the Fermi level.", "The resistivity times λ is 10.8 × 10⁻¹⁶ Ω m² in the ab plane and 16.5 along c, with a harmonic mean of 12.2."]}, "run_times": {"this_property": ["r²SCAN single point with band energies, 13 runs (8 atoms, 864 k-points, spin-polarised): from 20 s (bands at 84 k-points) to 53 s (bands at 690 k-points) on 16 vCPUs, summing to 7.0 min.", "BoltzTraP2, band interpolation and Boltzmann transport, 5 runs (8 atoms, 20 bands): from 9 s (84 irreducible k-points) to 86 s (2,760 irreducible k-points) on 4 vCPUs (AMD EPYC), summing to 2.3 min.", "Together these used 2.0 vCPU-hours."]}}